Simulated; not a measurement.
{"stack_from_the_bottom_up": "Ir(111) | 1 atomic plane of Ti(0001) | Ir(111)", "subject": "The electrical resistance and the adhesion of a thin crystalline layer between two conductors, as at the floor of a via in a chip's wiring.", "series": ["Conductors on both sides of 1 atomic plane of Ti(0001) (what changes is the conductor, and with it the match of the lattices)", "Films of Ti(0001) between two crystals of Ir(111) (what changes is the film's thickness)"], "method": {"structure": "Plane-wave PAW r²SCAN in our DFT code, at 0 K, with a smooth cutoff centred on 570 eV and no spin–orbit coupling. The slab has 173 atoms and 101 Å², with vacuum beyond it and a dipole correction. Its crystals share one plane lattice, at which each bulk was relaxed along the normal. Each lead's outer planes keep that bulk's spacing, and the upper ones move as one block. The rest was relaxed with 8 k-points in the plane and 0.2 eV of Gaussian smearing, without spin.", "search": "The learned potentials PET-MAD-XS and PET-MAD proposed forms, in 360 relaxations and short anneals. Those varied each crystal's translation and twin, and the number of each lead's atoms at its face (by whole formula units), which come from or go to its bulk. 2 of 2 independent searches ended within 0.01 J/m² of PET-MAD's lowest. r²SCAN relaxed 5 forms, and the lowest that kept both leads' crystals whole is given. The faces, their terminations and orientation, and the repeat were chosen, and not searched. The interfaces were kept sharp, so mixing and reaction weren't tried.", "resistance": "Landauer transmission at zero bias between two semi-infinite perfect crystals, from plane-wave PAW DFT in our DFT code, in r²SCAN, PBEsol, LAK (the meta-GGA of Lebeda, Aschebrock and Kümmel) and PBEsol+SOC (with spin–orbit coupling), all on one structure. The junction's potential comes from a slab of 333 atoms, with about 15 Å or more of each crystal, k-points that span 38 Å or more, a Gaussian smearing of 0.1 eV and no search for lower electronic states. Each crystal's potential comes from a bulk run of its own. The plane waves fade out smoothly around 570 eV in r²SCAN, 330 eV in PBEsol, 570 eV in LAK and 330 eV in PBEsol+SOC. The conductance per area, G, is averaged over the electrons' energies at 300 K, with the atoms at rest, and is summed over 52 inequivalent k-points in r²SCAN, on a fixed mesh of 10×10. With G₁ and G₂ the perfect crystals' ballistic conductances, the specific resistance is 1/G − (1/G₁ + 1/G₂)/2, a formula that takes the arriving electrons' directions to be randomised. 1 fΩ m² is 10⁻¹⁵ Ω m².", "adhesion": "The work of adhesion parts two materials. A bare lead is left with a perfect, pure face, for which any atoms come from or go to its bulk, and a film stays on its other side. The stack has the same layers from both ends, so only its upper side was parted. Each half keeps the stack's plane lattice, and was shaken and relaxed by r²SCAN, with no search for reconstructions. The energies are single points with 16 k-points and 0.15 eV of smearing, extrapolated to none, each with a search for lower electronic states, which tries other magnetic orders in r²SCAN only. PBEsol and RPBE use r²SCAN's structures, scaled evenly to their own mean volume of the two leads."}, "checks_and_errors": {"resistance": "This method missed its lab check. On sharp joins of 27 pairs of elemental metals, the main method differed from the resistances measured in cold, mostly sputtered multilayers by a factor of 1.8 on average, with 16 too high, and several off by over threefold. A magnet counted by a quarter of the sum of its two spins' resistances. Without the 4 pairs that mix most in those samples the mean factor was 1.6. Where two pairs' measurements differ by over 75%, it ordered them rightly 83% of the time. Through a layer of h-BN it was many orders of magnitude under the one measurement, whose transferred sheet may not have been in clean contact. We found no usable measurement for a conducting liner, a residue or a compound's join. As a second code, SIESTA with TBtrans repeated 88 of our smaller junctions in PBEsol, on the same structures and by the same formula. Of those, 53 had a liner or residue, and 81 were drawn at random. It gave no result on 2 more. It hadn't finished 2 more. Our DFT code's whole resistance differed from SIESTA's by a median 1.9%, and by at most 17%.", "adhesion": "Works of adhesion missed our lab check, on 12 similar pairs, nearly all with Cu. Clean cells at 0 K differed from the measurements, most of which were made hot, by 99% of their size on average (10 too high).", "our_tests_of_these_stacks": "In 12 stacks, longer leads with refined k-points moved the resistance by under 4%, but by 9% through graphene. In eight, denser k-points moved the work by under 1%. Relaxing 4 Å more of each lead moved the work by up to 3%, and the resistance by up to 4% in six joins and by 5, 9 and 21% through three crystalline films. In 11 such stacks drawn at random, a search of twice the effort from another seed found a form over 0.01 J/m² lower once, by 0.08 J/m². The match matters more: Mo(001) | TiN(001) | Mo(001) had about three times the resistance and twice the adhesion with Mo[100] along TiN[110], atom for atom, as with their cube axes aligned, at 8:9 cells.", "limits": "The film has no vacancies or grain boundaries, and its atoms are at rest, so it lacks a real film's own resistivity, and its resistance needn't rise with its thickness. A real liner is often amorphous, off its formula or oxidised. A small repeat has no widely spaced misfit dislocations, and fixes the crystals' orientation and strain."}, "layers_in_r²SCAN": {"lower Ir": {"crystal": "fcc", "surface_cells": 16, "principal_strains_in_the_plane_percent": [-0.9, -0.9], "strain_along_the_normal_percent": 0.5}, "Ti": {"crystal": "hcp", "surface_cells": 13, "principal_strains_in_the_plane_percent": [1.8, 1.8], "height_from_its_lowest_atom_to_its_highest_A": 0.0, "mean_and_largest_distance_of_an_atom_from_its_crystal's_site_A": [0.42, 0.66], "least_angle_between_its_closest_rows_and_those_of_the_crystal_below_deg": 14}, "upper Ir": {"crystal": "fcc", "surface_cells": 16, "principal_strains_in_the_plane_percent": [-0.9, -0.9], "strain_along_the_normal_percent": 0.5, "least_angle_between_its_closest_rows_and_those_of_the_crystal_below_deg": 14, "orientation": "the lower lead's, turned by 180° about the normal"}, "atoms_added_to_the_lower_and_the_upper_lead's_perfect_face": [0, 0]}, "resistance": {"by_method": {"r²SCAN": {"specific_resistance_fOhm_m2": 0.989, "conductance_per_fOhm_m2": 0.6598, "perfect_crystal's_ballistic_conductance_per_fOhm_m2": 1.9, "percent_of_channels_reflected": 65.2, "change_in_the_resistance_on_every_other_k_point_percent": -1.2}, "PBEsol": {"specific_resistance_fOhm_m2": 0.92, "conductance_per_fOhm_m2": 0.694, "perfect_crystal's_ballistic_conductance_per_fOhm_m2": 1.92, "percent_of_channels_reflected": 63.8, "change_in_the_resistance_on_every_other_k_point_percent": -0.9}, "LAK": {"specific_resistance_fOhm_m2": 1.04, "conductance_per_fOhm_m2": 0.635, "perfect_crystal's_ballistic_conductance_per_fOhm_m2": 1.87, "percent_of_channels_reflected": 66.0, "change_in_the_resistance_on_every_other_k_point_percent": -1.7}, "PBEsol+SOC": {"specific_resistance_fOhm_m2": 0.954, "conductance_per_fOhm_m2": 0.6696, "perfect_crystal's_ballistic_conductance_per_fOhm_m2": 1.85, "percent_of_channels_reflected": 63.9, "change_in_the_resistance_on_every_other_k_point_percent": -1.5}}, "range_across_methods_as_percent_of_their_mean": 12.3, "what_it_adds_to_a_via_of_10_by_10_nm_in_r²SCAN_ohm": 9.89}, "adhesion": {"Ti | upper Ir": {"work_of_adhesion_J_m2": {"r²SCAN": 5.97, "PBEsol": 6.17, "RPBE": 5.16}, "work_functions_of_the_parted_faces_in_r²SCAN_eV": {"lower half": 3.93, "upper half": 5.58}}}, "other_low_forms": [{"upper_lead's_orientation": "turned by 180° about the normal from the given form's", "r²SCAN_energy_over_the_given_form_J_m2": 0.006, "r²SCAN_specific_resistance_fOhm_m2": 0.91}], "with_copper_for_comparison": {"Cu(111) | 1 atomic plane of Ti(0001) | Cu(111)": {"specific_resistance_fOhm_m2": {"r²SCAN": 1.3, "PBEsol": 1.01, "LDA": 0.953}, "least_work_of_adhesion_J_m2": {"r²SCAN": 3.32, "PBEsol": 3.6, "RPBE": 2.77}, "notes": ["r²SCAN's resistance is with spin, and with moments of up to 1.1 μB at or near the film. Without spin the same structure has 0.985 fΩ m² (24% less). PBEsol kept moments too, so the value without spin needn't be the truer one."]}}, "bonds_and_charges_in_r²SCAN": {"lower Ir | Ti": {"spacing_of_the_two_first_layers_A": 2.12, "their_ranges_of_heights_A": [0.09, 0.0], "pairs_of_the_two_materials": {"Ir-Ti": {"shortest_A": 2.42, "within_3.43_A": {"per_nm2": 46.7, "mean_A": 2.78}}}, "atoms_at_the_interface": {"lower Ir": {"Ir": {"atoms": 16, "mean_bader_charge_e": -0.56}}, "Ti": {"Ti": {"atoms": 13, "mean_bader_charge_e": 1.39}}}}, "Ti | upper Ir": {"spacing_of_the_two_first_layers_A": 2.12, "their_ranges_of_heights_A": [0.0, 0.1], "pairs_of_the_two_materials": {"Ti-Ir": {"shortest_A": 2.42, "within_3.43_A": {"per_nm2": 46.7, "mean_A": 2.78}}}, "atoms_at_the_interface": {"Ti": {"Ti": {"atoms": 13, "mean_bader_charge_e": 1.39}}, "upper Ir": {"Ir": {"atoms": 16, "mean_bader_charge_e": -0.56}}}}, "the leads' deeper relaxed planes": {"lower Ir": {"Ir": {"atoms": 32, "mean_bader_charge_e": 0.0}}, "upper Ir": {"Ir": {"atoms": 32, "mean_bader_charge_e": 0.0}}}, "net_bader_charge_e_per_nm2": {"lower Ir": -9.0, "Ti": 17.9, "upper Ir": -9.0}}, "notes": ["The Ti is buckled or distorted, with its atoms 0.4 Å from its crystal's sites on average, and up to 0.7 Å.", "r²SCAN found moments of up to 1.5 μB in the lower half, counting the slab's far faces.", "PBEsol found moments of up to 0.7 μB in the lower half, counting the slab's far faces.", "RPBE found moments of up to 1.0 μB in the lower half, counting the slab's far faces."], "structure": {"about": "The relaxed slab. Its first 32 atoms and its next 32 are perfect crystal, which the lower and the upper lead continue.", "cell_A": [[10.7785, 0.0, 0.0], [-5.3892, 9.3344, 0.0], [0.0, 0.0, 36.0]], "atoms_A": [["Ir", 5.389, 3.111, 8.73], ["Ir", 4.042, 5.445, 8.73], ["Ir", 2.695, 7.779, 8.73], ["Ir", 6.737, 0.778, 8.73], ["Ir", 8.084, 3.111, 8.73], ["Ir", 6.737, 5.445, 8.73], ["Ir", 5.389, 7.779, 8.73], ["Ir", 9.431, 0.778, 8.73], ["Ir", 0.0, 3.111, 8.73], ["Ir", -1.347, 5.445, 8.73], ["Ir", -2.695, 7.779, 8.73], ["Ir", 1.347, 0.778, 8.73], ["Ir", 2.695, 3.111, 8.73], ["Ir", 1.347, 5.445, 8.73], ["Ir", 0.0, 7.779, 8.73], ["Ir", 4.042, 0.778, 8.73], ["Ir", 4.042, 3.889, 6.5], ["Ir", 2.695, 6.223, 6.5], ["Ir", 1.347, 8.557, 6.5], ["Ir", 5.389, 1.556, 6.5], ["Ir", 6.737, 3.889, 6.5], ["Ir", 5.389, 6.223, 6.5], ["Ir", 4.042, 8.557, 6.5], ["Ir", 8.084, 1.556, 6.5], ["Ir", -1.347, 3.889, 6.5], ["Ir", -2.695, 6.223, 6.5], ["Ir", -4.042, 8.557, 6.5], ["Ir", 0.0, 1.556, 6.5], ["Ir", 1.347, 3.889, 6.5], ["Ir", 0.0, 6.223, 6.5], ["Ir", -1.347, 8.557, 6.5], ["Ir", 2.695, 1.556, 6.5], ["Ir", 2.69, 3.114, 26.437], ["Ir", 4.037, 0.78, 26.437], ["Ir", -0.004, 7.781, 26.437], ["Ir", 1.343, 5.448, 26.437], ["Ir", -0.004, 3.114, 26.437], ["Ir", 1.343, 0.78, 26.437], ["Ir", -2.699, 7.781, 26.437], ["Ir", -1.352, 5.448, 26.437], ["Ir", 8.079, 3.114, 26.437], ["Ir", 9.427, 0.78, 26.437], ["Ir", 5.385, 7.781, 26.437], ["Ir", 6.732, 5.448, 26.437], ["Ir", 5.385, 3.114, 26.437], ["Ir", 6.732, 0.78, 26.437], ["Ir", 2.69, 7.781, 26.437], ["Ir", 4.037, 5.448, 26.437], ["Ir", 1.343, 3.892, 28.667], ["Ir", 2.69, 1.558, 28.667], ["Ir", -1.352, 8.559, 28.667], ["Ir", -0.004, 6.225, 28.667], ["Ir", -1.352, 3.892, 28.667], ["Ir", -0.004, 1.558, 28.667], ["Ir", -4.046, 8.559, 28.667], ["Ir", -2.699, 6.225, 28.667], ["Ir", 6.732, 3.892, 28.667], ["Ir", 8.079, 1.558, 28.667], ["Ir", 4.037, 8.559, 28.667], ["Ir", 5.385, 6.225, 28.667], ["Ir", 4.037, 3.892, 28.667], ["Ir", 5.385, 1.558, 28.667], ["Ir", 1.343, 8.559, 28.667], ["Ir", 2.69, 6.225, 28.667], ["Ir", 9.407, 0.809, 15.47], ["Ir", 8.119, 3.158, 15.46], ["Ir", 6.697, 5.522, 15.425], ["Ir", 5.333, 7.784, 15.46], ["Ir", 1.332, 0.745, 15.47], ["Ir", 0.039, 3.117, 15.468], ["Ir", -1.383, 5.487, 15.464], ["Ir", -2.682, 7.801, 15.454], ["Ir", 4.088, 0.782, 15.463], ["Ir", 2.72, 3.06, 15.458], ["Ir", 1.316, 5.45, 15.457], ["Ir", -0.001, 7.78, 15.518], ["Ir", 6.747, 0.752, 15.459], ["Ir", 5.477, 3.101, 15.426], ["Ir", 3.99, 5.375, 15.428], ["Ir", 2.675, 7.732, 15.464], ["Ir", 8.094, 1.568, 13.152], ["Ir", 6.755, 3.915, 13.164], ["Ir", 5.353, 6.228, 13.162], ["Ir", 4.037, 8.572, 13.152], ["Ir", -0.002, 1.555, 13.159], ["Ir", -1.332, 3.885, 13.151], ["Ir", -2.708, 6.241, 13.165], ["Ir", -4.061, 8.561, 13.151], ["Ir", 2.681, 1.544, 13.15], ["Ir", 1.352, 3.872, 13.154], ["Ir", -0.016, 6.215, 13.167], ["Ir", -1.351, 8.572, 13.165], ["Ir", 5.408, 1.553, 13.166], ["Ir", 4.055, 3.857, 13.165], ["Ir", 2.68, 6.204, 13.166], ["Ir", 1.36, 8.55, 13.166], ["Ir", 6.738, 2.342, 10.936], ["Ir", 5.389, 4.667, 10.941], ["Ir", 4.03, 7.001, 10.939], ["Ir", 8.076, 0.001, 10.934], ["Ir", -1.347, 2.337, 10.931], ["Ir", -2.69, 4.676, 10.939], ["Ir", -4.051, 6.999, 10.935], ["Ir", -0.004, 0.0, 10.93], ["Ir", 1.349, 2.332, 10.931], ["Ir", 0.003, 4.673, 10.935], ["Ir", -1.348, 7.006, 10.937], ["Ir", 2.697, -0.005, 10.934], ["Ir", 4.047, 2.325, 10.939], ["Ir", 2.7, 4.662, 10.937], ["Ir", 1.341, 6.998, 10.938], ["Ir", 5.393, -0.003, 10.937], ["Ti", 1.431, 6.886, 17.584], ["Ti", -1.513, 7.001, 17.584], ["Ti", -4.107, 8.162, 17.584], ["Ti", 3.643, 8.705, 17.584], ["Ti", 5.448, 0.166, 17.584], ["Ti", 2.766, 1.173, 17.583], ["Ti", -0.005, 1.563, 17.584], ["Ti", 7.755, 1.83, 17.584], ["Ti", 4.425, 3.359, 17.584], ["Ti", 1.769, 4.063, 17.584], ["Ti", -0.977, 4.185, 17.584], ["Ti", 7.086, 4.51, 17.585], ["Ti", 4.731, 6.19, 17.583], ["Ir", 6.742, 0.756, 19.711], ["Ir", 2.67, 7.736, 19.705], ["Ir", 3.985, 5.378, 19.737], ["Ir", 5.472, 3.104, 19.745], ["Ir", 4.084, 0.785, 19.704], ["Ir", -0.006, 7.782, 19.65], ["Ir", 1.311, 5.452, 19.709], ["Ir", 2.716, 3.062, 19.71], ["Ir", 1.329, 0.747, 19.697], ["Ir", -2.686, 7.803, 19.714], ["Ir", -1.388, 5.489, 19.703], ["Ir", 0.035, 3.118, 19.701], ["Ir", 9.403, 0.811, 19.698], ["Ir", 5.329, 7.787, 19.706], ["Ir", 6.692, 5.524, 19.743], ["Ir", 8.114, 3.16, 19.709], ["Ir", 5.404, 1.556, 22.002], ["Ir", 1.356, 8.552, 22.001], ["Ir", 2.676, 6.207, 22.001], ["Ir", 4.05, 3.86, 22.003], ["Ir", 2.677, 1.546, 22.017], ["Ir", -1.355, 8.574, 22.002], ["Ir", -0.021, 6.217, 22.001], ["Ir", 1.348, 3.874, 22.014], ["Ir", -0.006, 1.557, 22.009], ["Ir", -4.065, 8.563, 22.016], ["Ir", -2.713, 6.244, 22.002], ["Ir", -1.336, 3.887, 22.016], ["Ir", 8.09, 1.571, 22.016], ["Ir", 4.033, 8.574, 22.016], ["Ir", 5.348, 6.23, 22.005], ["Ir", 6.751, 3.917, 22.005], ["Ir", 4.043, 2.328, 24.228], ["Ir", 5.389, -0.001, 24.23], ["Ir", 1.337, 7.001, 24.229], ["Ir", 2.696, 4.664, 24.231], ["Ir", 1.345, 2.334, 24.236], ["Ir", 2.693, -0.003, 24.233], ["Ir", -1.353, 7.008, 24.23], ["Ir", -0.001, 4.675, 24.233], ["Ir", -1.351, 2.34, 24.237], ["Ir", -0.008, 0.002, 24.237], ["Ir", 6.723, 7.002, 24.232], ["Ir", -2.694, 4.679, 24.228], ["Ir", 6.734, 2.344, 24.232], ["Ir", 8.072, 0.003, 24.233], ["Ir", 4.026, 7.003, 24.228], ["Ir", 5.385, 4.67, 24.227]]}, "run_times": ["r²SCAN relaxation of a bulk crystal, in our DFT code, 2 runs (1 to 2 atoms): 6 to 11 s each on 8 vCPUs (AMD EPYC).", "r²SCAN relaxation of the bulk crystals on their common plane lattice, in our DFT code (1 atoms): 41 s on 8 vCPUs (AMD EPYC).", "search for the stack's forms with the learned potentials PET-MAD-XS and PET-MAD, 2 runs (173 atoms): 723 to 765 s each on 16 vCPUs (AMD EPYC).", "r²SCAN relaxation of the stack, in our DFT code, 5 runs (173 atoms): 923 to 2,223 s each on 32 vCPUs (AMD EPYC, Intel Xeon).", "r²SCAN single point, in our DFT code, in which at least one calculation stopped for want of memory: 1,382 s on 32 vCPUs (AMD EPYC).", "r²SCAN single point, in our DFT code, 5 runs (80 to 173 atoms): 175 to 814 s each on one H100.", "r²SCAN single point, in our DFT code (173 atoms): 5,347 s on 32 vCPUs (AMD EPYC).", "r²SCAN relaxation of one of the parted halves, in our DFT code, 2 runs (80 to 93 atoms): 405 to 1,040 s each on 16 vCPUs (Intel Xeon).", "r²SCAN single point, in our DFT code, in which at least one calculation stopped for want of memory, 2 runs: 683 to 2,545 s each on 16 vCPUs (Intel Xeon).", "r²SCAN relaxation of one of the parted halves, in our DFT code, 2 runs (93 atoms): 39 to 64 s each on one H100.", "PBEsol relaxation of a bulk crystal, in our DFT code (1 atoms): 5 s on 8 vCPUs (AMD EPYC).", "PBEsol single point, in our DFT code, 2 runs (93 to 173 atoms): 43 to 65 s each on one H100.", "RPBE relaxation of a bulk crystal, in our DFT code (1 atoms): 5 s on 8 vCPUs (AMD EPYC).", "RPBE single point, in our DFT code, 2 runs (93 to 173 atoms): 39 to 66 s each on one H100.", "PBEsol single point, in our DFT code (80 atoms): 1,548 s on 16 vCPUs (Intel Xeon).", "RPBE single point, in our DFT code (80 atoms): 1,476 s on 16 vCPUs (AMD EPYC).", "r²SCAN transmission in our DFT code, 2 runs (333 atoms): 248 to 270 s each on one H100.", "PBEsol transmission in our DFT code (333 atoms): 171 s on one H100.", "LAK transmission in our DFT code (333 atoms): 249 s on one H100.", "PBEsol+SOC transmission in our DFT code (333 atoms): 1,117 s on one H100."]}